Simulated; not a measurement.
{"formula": "Sc3TiNi4", "space_group": "P4/mmm", "property": "optical response and colour of a metal", "method": {"name": "r²SCAN", "program": "dft", "known_error": "In our tests on 21 metals, its reflectance near 633 nm missed the measured one by 4 percentage points in the median, but by 19 to 28 in copper, TiN and AuAl₂, and in an earlier test by 38 in VN."}, "notes": ["The spectrum is that of independent particles, without local fields or spin–orbit coupling. The free electrons' damping isn't calculated, but taken as 0.1 eV. The transitions between bands are smeared by 0.1 eV, and their lifetimes, which would smooth peaks and dips, are left out.", "A reflectance is a flat surface's at normal incidence, and the colour is that of its mirror reflection in daylight. They and ε are means over polarisations. The film is free-standing and has that mean ε, and the sunlight is AM1.5G. The sphere is far smaller than the wavelength, and a value for a range is a mean over photon energy. The dip is the lowest clear local minimum from 390 to 750 nm, and its place is only rough.", "The lowest plasmon is taken as the first energy at which ε₁ rises through zero with an ε₂ under 2, or under 5 if that zero is sharp. The strongest peak of energy loss can lie far higher. Over 8 eV ε₁ often grazes zero, so the plasmon can be many eV wide, and another zero could have counted. Its energy hasn't been tested against measurement."], "values": {"unscreened_plasma_energy_of_free_electrons_eV": 4.84, "least_unscreened_plasma_energy_over_polarisations_eV": 3.0, "polarisation_of_plasmon_and_onset": "across c", "lowest_plasmon_eV": 14.28, "interband_onset_eV": null, "reflectance_percent": {"450 nm": 40, "550 nm": 35, "633 nm": 39, "650 nm": 40}, "permittivity_at_633_nm": {"ε1": 0.31, "ε2": 8.6}, "dip_in_reflectance": {"wavelength_nm": 570, "reflectance_percent": 34}, "interband_ε2": {"0.5 eV": 96, "0.75 eV": 33, "1 eV": 20, "1.25 eV": 11, "1.5 eV": 9.0, "2 eV": 8.2, "3 eV": 16, "5 eV": 9.7}, "colour_CIELAB": {"L*": 66, "a*": 4, "b*": -6, "C*": 7}, "sunlight_absorbed_by_an_opaque_piece_percent": 42, "daylight_through_a_10_nm_film_percent": 43, "width_of_hyperbolic_range_eV": 0.0, "absorption_of_a_small_sphere_in_water_um2_per_um3": {"400 to 700 nm": 16, "700 to 1350 nm": 9.2}, "mean_interband_ε2_from_800_to_2500_nm": 26}, "structure": {"cell": {"a": 3.103, "c": 12.503}, "sites": [["Sc", "1a", 0, 0, 0], ["Sc", "2g", 0, 0, 0.2542], ["Ti", "1b", 0, 0, 0.5], ["Ni", "2h", 0.5, 0.5, 0.129], ["Ni", "2h", 0.5, 0.5, 0.3944]], "relaxed_in": "r²SCAN", "starting_structure": "a calculated one from the Alexandria database"}, "ground_state": {"method": "r²SCAN", "program": "dft", "energy_above_hull_meV_per_atom": 23, "magnetic_order": "none"}, "notes_on_the_results": {"notes": ["The free electrons' plasma energy is 4.84 eV (5.5 across c and 3.0 along c). The plasmon is given for light polarised across c, where the crystal conducts best. That polarisation's ε₁ first rises through zero at 1.99 eV, but with an ε₂ of 8.9 that is too damped to count as a plasmon. The lowest zero that is sharp, or has little loss, is the plasmon at 14.28 eV.", "Up to 8 eV, the mean ε₂ of the transitions between bands has local peaks of 17 at 3.2 eV and 4.2 at 7.2 eV. For light polarised across c, the ε₂ of the transitions between bands is already over 1 at 0.3 eV, the lowest energy that is looked at, so no onset is given. A clear window, in which it stays under 1 just above the plasmon, is looked for only where the plasmon lies under 5 eV.", "At 633 nm, by axis, ε is −0.26 + 9.1i across c and 1.4 + 7.6i along c. Depending on the polarisation, it reflects 41% across c and 34% along c, a contrast of 7 points.", "Between 0.5 and 5 eV, a small sphere of it in water absorbs with its most prominent peak at 1.79 eV, where its cross-section for each volume is 22 μm² per μm³ and ε is −2.4 + 6.8i for the polarisation that absorbs most. By 5 eV that cross-section has risen further, to 55. The sphere's plasmon needs ε₁ near −3.5 and a small ε₂.", "From 3.74 eV to 4.29 eV, ε₁ is negative for one polarisation and positive for another, and that is the widest of several such stretches. But to count as hyperbolic it has to be larger in size than ε₂ in both, and no such range is 0.05 eV wide. Within that stretch it comes nearest at 4.04 eV, where ε is −2.1 + 13i across c and 1.6 + 12i along c."]}, "run_times": {"this_property": ["r²SCAN single point with independent-particle optics (8 atoms, 484 k-points, 78 empty bands): 26 min on 4 vCPUs (AMD EPYC)."]}}